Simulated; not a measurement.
{"formula": "Ti2VPt", "space_group": "P4_2/mmc", "property": "electric field gradients and quadrupole couplings", "method": {"name": "r²SCAN", "program": "dft", "known_error": "These runs use the DFT code's usual PAW data, as the ground state did."}, "notes": ["The gradients are for atoms at rest. Vzz is the tensor's principal value of largest size. A coupling is the size of eQVzz/h, for the isotope's tabulated quadrupole moment Q (Stone, IAEA, INDC(NDS)-0833, 2021).", "Spin–orbit coupling is left out, which can move the gradients at and beside Pt. In our tests it moved some heavy elements' by next to nothing, and Bi's in Bi₂Se₃ by over half.", "We haven't compared a gradient at Pt with measurement, so the known error doesn't cover it.", "The gradients are those of the magnetic state, whose order, uneven filling of the orbitals or slight distortion can give a site a gradient or an asymmetry that the structure's symmetry forbids. Where it makes a site's atoms differ, the largest is given. An NQR line leaves out the hyperfine field of that order, which would split it."], "caution": "Some of these results are doubtful; see the notes after them.", "values": {"sites": {"Ti": {"Vzz_1e21_V_per_m2": 4.59, "asymmetry": 0.27, "isotope": "49Ti", "quadrupole_coupling_size_MHz": 27.4, "highest_NQR_line_MHz": 5.83}, "V": {"Vzz_1e21_V_per_m2": 0.82, "asymmetry": 0.0, "isotope": "51V", "quadrupole_coupling_size_MHz": 1.03, "highest_NQR_line_MHz": 0.22}, "Pt": {"Vzz_1e21_V_per_m2": 6.3, "asymmetry": 0.23, "Vzz_axis": "at right angles to c"}}}, "structure": {"cell": {"a": 4.959, "c": 4.913}, "sites": [["Ti", "4j", 0.2538, 0, 0], ["V", "2f", 0.5, 0.5, 0.25], ["Pt", "2c", 0, 0.5, 0]], "relaxed_in": "r²SCAN", "starting_structure": "a calculated one from the Open Quantum Materials Database"}, "ground_state": {"method": "r²SCAN", "program": "dft", "energy_above_hull_meV_per_atom": 11, "magnetic_order": "antiferromagnetic", "kind_of_order_is_decided_in_this_method": false}, "notes_on_the_results": {"notes": ["By Löwdin's projections in the DFT code, Pt's d orbitals hold 8.82 electrons, and dxy + dx²−y² − (dxz + dyz)/2 − dz² is −0.01, with z along the axis of Vzz. These counts move charge from anions to cations, so they compare only between sites with like neighbours, and to about 0.03 electron. A positive imbalance makes Vzz more positive, but uneven p orbitals, which aren't counted, often outweigh it.", "The gradient at Pt is what is left of large parts that cancel.", "At Ti and V, a coarser mesh of k-points may change the gradient by up to a quarter, or by 0.04 × 10²¹ V/m² where it is small.", "The remaining notes are on the crystal's structure and ground state.", "The crystal lies 11 meV per atom above another structure of this formula, one from OQMD in space group Ama2.", "The magnetic order is undecided, since the lowest states are too close to rank with confidence. DFT often gives a metal weak moments that the real one lacks, so this one's may not be real."]}, "run_times": {"this_property": ["r²SCAN single point with electric field gradients (8 atoms, 3,168 k-points, spin-polarised): 78 s on 16 vCPUs (Intel Xeon).", "r²SCAN single point with electric field gradients on a coarser k-mesh as a check (8 atoms, 1,458 k-points, spin-polarised): 5.7 min on 4 vCPUs (Intel Xeon).", "r²SCAN single point (8 atoms, 686 k-points, spin-polarised): 2.2 min on 4 vCPUs (AMD EPYC).", "Together these used 53 vCPU-minutes."]}}